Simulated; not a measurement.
{"formula": "KCuHfS3", "space_group": "Cmcm", "property": "Seebeck coefficient against doping and temperature", "of": {"carriers": "holes"}, "method": {"name": "Boltzmann equation at a constant relaxation time, on HSE06's bands with spin–orbit coupling, as our own script fitted them to its levels and r²SCAN's", "program": "The DFT code and BoltzTraP2 26.3.1", "known_error": "In our tests on 16 doped crystals with gaps under 1 eV in r²SCAN, it missed 66 measured coefficients by 20 μV/K in the median, and nine in ten by under 70. Our checks add no k-points between the lines that a note describes, so a value can occasionally be off by several times what they show, above all where many bands cross near an edge, as in a supercell."}, "notes": ["Each mass is that of one parabolic band with as many holes and the same conductivity or Seebeck coefficient.", "While one sign of carrier conducts, the coefficient depends on how the relaxation time changes with energy, and not on its length. The second set of values has scattering in proportion to the density of states, which in doped crystals missed measurements by more, nearly always falling short, and sometimes had the wrong sign.", "The highest power factor is sought among the dopings of 10¹⁷ to 10²¹ per cm³ that give the coefficient the carriers' own sign, and leave the Fermi level within 0.5 eV of the gap.", "Doping only moves the Fermi level in the static crystal's bands, which is crude at 10²¹ per cm³. Phonon drag and polarons are left out, and whether the crystal can be so doped or so heated isn't calculated.", "The remaining notes are on the crystal's structure and ground state.", "r²SCAN puts Cu's and Ag's filled d levels too high, so such a compound's gap is typically 0.6 to 1.1 eV too narrow, and can close."], "caution": "Some of these results are doubtful; see the notes after them.", "values": {"net_doping_per_cm3": [1e+18, 1e+19, 1e+20, 1e+21], "seebeck_coefficient_microvolt_per_K": {"300 K": [515, 319, 136, 32], "600 K": [592, 394, 200, 63], "900 K": [638, 440, 245, 89]}, "seebeck_coefficient_with_scattering_by_density_of_states_microvolt_per_K": {"300 K": [467, 274, 112, -3], "600 K": [559, 362, 173, 18], "900 K": [602, 404, 210, 38]}, "seebeck_coefficient_by_axis_microvolt_per_K": {"a": {"300 K": [514, 318, 135, 21], "600 K": [589, 391, 197, 44], "900 K": [630, 432, 236, 68]}, "b": {"300 K": [null, null, null, null], "600 K": [null, null, null, null], "900 K": [null, null, null, null]}, "c": {"300 K": [519, 323, 140, 56], "600 K": [601, 403, 211, 95], "900 K": [659, 462, 268, 121]}}, "conductivity_over_relaxation_time_1e18_per_ohm_m_s": {"300 K": [0.046, 0.45, 4.3, 31], "600 K": [0.041, 0.41, 3.9, 31], "900 K": [0.038, 0.38, 3.7, 30]}, "conductivity_over_relaxation_time_by_axis_1e18_per_ohm_m_s": {"a": {"300 K": [0.099, 0.99, 9.3, 61], "600 K": [0.089, 0.88, 8.5, 58], "900 K": [0.079, 0.79, 7.7, 55]}, "b": {"300 K": [null, null, null, null], "600 K": [null, null, null, null], "900 K": [null, null, null, null]}, "c": {"300 K": [0.035, 0.35, 3.4, 31], "600 K": [0.033, 0.33, 3.3, 34], "900 K": [0.033, 0.33, 3.3, 35]}}, "undoped_seebeck_coefficient_microvolt_per_K": {"900 K": -16}, "undoped_seebeck_coefficient_with_scattering_by_density_of_states_microvolt_per_K": {"900 K": 338}, "undoped_seebeck_coefficient_by_axis_microvolt_per_K": {"a": {"900 K": -190}, "b": {"900 K": null}, "c": {"900 K": 842}}, "undoped_conductivity_over_relaxation_time_1e18_per_ohm_m_s": {"900 K": 0.00043}, "undoped_conductivity_over_relaxation_time_by_axis_1e18_per_ohm_m_s": {"a": {"900 K": 0.0011}, "b": {"900 K": null}, "c": {"900 K": 0.00022}}, "undoped_carriers_of_each_sign_per_cm3": {"900 K": 5900000000000000.0}, "fermi_level_below_the_valence_band_top_eV": {"300 K": [-0.09, -0.03, 0.05, 0.31], "600 K": [-0.24, -0.11, 0.02, 0.3], "900 K": [-0.4, -0.22, -0.03, 0.28]}, "conductivity_mass_in_electron_masses": {"300 K": [0.62, 0.62, 0.66, 0.92], "600 K": [0.69, 0.69, 0.71, 0.92], "900 K": [0.75, 0.75, 0.77, 0.94]}, "seebeck_mass_in_electron_masses": {"300 K": [1.2, 1.2, 1.1, 1.1], "600 K": [1.1, 1.1, 1.0, 1.1], "900 K": [1.0, 1.0, 1.0, 1.1]}, "highest_power_factor_over_relaxation_time_1e10_W_per_m_K2_s": {"300 K": 8.0, "600 K": 16, "900 K": 26}, "doping_at_that_power_factor_per_cm3": {"300 K": 7e+19, "600 K": 2e+20, "900 K": 3e+20}, "seebeck_coefficient_at_that_power_factor_microvolt_per_K": {"300 K": 158, "600 K": 166, "900 K": 155}, "gap_of_these_bands_eV": 1.64}, "structure": {"cell": {"a": 3.724, "b": 14.103, "c": 9.748}, "sites": [["K", "4c", 0, 0.2556, 0.25], ["Cu", "4c", 0, 0.5358, 0.25], ["Hf", "4a", 0, 0, 0], ["S", "4c", 0, 0.9378, 0.25], ["S", "8f", 0, 0.3794, 0.5517]], "relaxed_in": "r²SCAN", "starting_structure": "a calculated one from the Materials Project"}, "ground_state": {"method": "r²SCAN", "program": "dft", "energy_above_hull_meV_per_atom": 0, "magnetic_order": "none"}, "notes_on_the_results": {"notes": ["The bands are r²SCAN's, corrected by a fit to HSE06's own levels at 39 k-points. Near the edges the fit misses a point that is left out of it by about 3 meV, on average.", "The bands have a gap of 1.64 eV, against a gap of 0.98 eV in r²SCAN with spin–orbit coupling.", "Within 0.3 eV of their top, the valence bands have maxima at Γ (one valley).", "The sums count the calculated bands' states within 1.2 eV of the band edges, with BoltzTraP2's limit on the Fermi function's argument (fd._FD_XMAX) set to 60. For the second set, our script finds the mean squared velocity at each energy in bins of 0.005 meV, on up to eight randomly shifted k-meshes.", "BoltzTraP2 interpolated the bands from 808 k-points that symmetry leaves distinct, and misses further points near the edges by about 1 meV. The crystal's lattice planes lie up to 9.7 Å apart, so each k-point near a band edge was put on a line of 16 across the zone, at right angles to those planes. As a check, the sums were repeated with lines of half as many, and with a Fourier series that is smoother from one line to the next, each time with other random shifts. That changes the given tables of Seebeck coefficients and conductivities by 4% or less, with a coefficient's size taken as at least 86 μV/K and at most 500. The values along an axis are null wherever it conducts under 2% as well as the best, since the fit's errors of a few meV can exceed the bands' own dispersion along it.", "The undoped values hang on the gap, and the coefficient above all on the assumption that electrons and holes have the same relaxation time. At 900 K the two sets disagree even in its sign, so the bands alone don't settle it. At 900 K they hold only for a perfect crystal, since a real one's defects can outnumber so few carriers. At 300 and 600 K so few carriers cross the gap that they aren't given.", "The values without an axis are for grains of all orientations side by side. It can conduct under 5% as well along b as it does at best, so the coefficient there is of little use."]}, "run_times": {"this_property": ["r²SCAN+SOC single point with band energies, 7 runs (12 atoms, 80 k-points): from 12 s (bands at 13 k-points) to 38 s (bands at 37 k-points) on 16 vCPUs, summing to 2.8 min.", "Gaussian-process model of a hybrid's correction to the bands, 3 runs: 1 s each on 4 vCPUs (AMD EPYC), summing to 3 s.", "HSE06+SOC single point with band energies, 3 runs (12 atoms, 20 k-points, light settings): from 1.9 min (bands at 12 k-points) to 2.2 min (bands at 9 k-points) on 16 vCPUs (Intel Xeon), summing to 6.0 min.", "r²SCAN+SOC single point with band energies, 6 runs (12 atoms, 80 k-points): from 87 s (bands at 92 k-points) to 3.4 min (bands at 93 k-points) on 16 vCPUs (Intel Xeon), summing to 13 min.", "BoltzTraP2, band interpolation and Boltzmann transport, 3 runs (12 atoms, 9 bands): from 12 s to 16 s (both of those: 808 irreducible k-points) on 4 vCPUs (Intel Xeon), summing to 42 s.", "BoltzTraP2, band interpolation and search for valleys (12 atoms, 9 bands, 259 irreducible k-points): 3 s on 4 vCPUs (Intel Xeon).", "Together these used 5.8 vCPU-hours."]}}